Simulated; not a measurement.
{"formula": "MoPd6Ag", "space_group": "P4/mmm", "property": "electric field gradients and quadrupole couplings", "method": {"name": "r²SCAN", "program": "our DFT code", "known_error": "In our tests on 74 crystals, 83 quadrupole couplings of various elements lay typically 10% from the measured ones, and within 25% four times in five, though small ones can be far off."}, "notes": ["The gradients are for atoms at rest. Vzz is the tensor's principal value of largest size. A coupling is the size of eQVzz/h, for the isotope's tabulated quadrupole moment Q (Stone, IAEA, INDC(NDS)-0833, 2021). A site's number counts its element's sites in the structure's order."], "caution": "Some of these results are doubtful; see the notes after them.", "values": {"sites": {"Mo": {"Vzz_1e21_V_per_m2": 1.24, "asymmetry": 0.0, "Vzz_axis": "along c", "isotope": "95Mo", "quadrupole_coupling_size_MHz": 0.662, "highest_NQR_line_MHz": 0.199}, "Pd1": {"Vzz_1e21_V_per_m2": -8.54, "asymmetry": 0.0, "isotope": "105Pd", "quadrupole_coupling_size_MHz": 136, "highest_NQR_line_MHz": 40.9}, "Pd2": {"Vzz_1e21_V_per_m2": 0.35, "asymmetry": 0.0, "isotope": "105Pd", "quadrupole_coupling_size_MHz": 5.55, "highest_NQR_line_MHz": 1.66}, "Pd3": {"Vzz_1e21_V_per_m2": -6.15, "asymmetry": 0.45, "isotope": "105Pd", "quadrupole_coupling_size_MHz": 98.1, "highest_NQR_line_MHz": 28.4}, "Ag": {"Vzz_1e21_V_per_m2": 2.47, "asymmetry": 0.0}}}, "structure": {"cell": {"a": 3.932, "c": 7.836}, "sites": [["Mo", "1a", 0, 0, 0], ["Pd", "1c", 0.5, 0.5, 0], ["Pd", "1d", 0.5, 0.5, 0.5], ["Pd", "4i", 0, 0.5, 0.2379], ["Ag", "1b", 0, 0, 0.5]], "relaxed_in": "r²SCAN", "starting_structure": "a calculated one from the Alexandria database"}, "ground_state": {"method": "r²SCAN", "program": "our DFT code", "energy_above_hull_meV_per_atom": 8, "magnetic_order": "none"}, "notes_on_the_results": {"notes": ["By Löwdin's projections, Mo's d orbitals hold 5.03 electrons, and dxy + dx²−y² − (dxz + dyz)/2 − dz² is +0.09, with z along the axis of Vzz. These counts move charge from anions to cations, so they compare only between sites with like neighbours, and to about 0.03 electron. A positive imbalance makes Vzz more positive, but uneven p orbitals, which aren't counted, often outweigh it.", "The gradient at Pd1, Pd2 and Pd3 is what is left of large parts that cancel. In our repeats of gradients over 0.3 × 10²¹ V/m² that passed our other checks, our DFT code's and VASP's sizes differed by over a quarter at 3 of 36 sites of Pd and 12 of 55 of Pt.", "At Pd1, Pd2, Pd3 and Ag, a coarser mesh of k-points may change the gradient by up to a quarter, or by 0.04 × 10²¹ V/m² where it is small."]}, "run_times": {"this_property": ["Our DFT code, r²SCAN single point with electric field gradients (8 atoms, 3,150 k-points): 15 s on 16 vCPUs (AMD EPYC).", "Our DFT code, r²SCAN single point with electric field gradients (8 atoms, 1,536 k-points): 26 s on 4 vCPUs (AMD EPYC).", "Our DFT code, r²SCAN single point (8 atoms, 784 k-points): 23 s on 4 vCPUs (AMD EPYC).", "Together these used 7.3 vCPU-minutes."]}}